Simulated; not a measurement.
{"series": "recombinative desorption, as the reaction changes (crystal: Si; face: (001)-2×1; cover of the other sites: H; site: two neighbouring top atoms that aren't dimerised, of which only the first reacts; strain: strained by +3.0% in its plane)", "what_changes": "the reaction", "about": "These values are gathered from the members' own records, and the series may have further members that aren't given here. A pair of members is compared in the methods that have both. The methods disagree on it if two put it in opposite orders, each by more than any stated margin, and it's otherwise too close to tell if one is within that margin. Signs are counted likewise. A percentage is null where the mean size is within the margin. Agreement between methods doesn't show that they're right.", "quantities": [{"quantity": "the barrier from the lowest earlier minimum on the surface to the saddle, in eV", "methods_and_checks": ["Plane-wave PAW DFT on slabs in the DFT code, with no zero-point terms. A learned potential proposed the structures, r²SCAN+rVV10 converged them, and any other method is a single point on those. This sort of step missed our check against measurements. Against 6 measured barriers to the desorption of H₂ from Si, Ge and diamond, and of HCl and HBr from Ge, with zero-point terms added and the lowest of our mechanisms for each, r²SCAN+rVV10 was off by 0.33 eV on average (15% of their mean size), and too high in 4. On the same structures the error was 0.34 eV (15%) in HSE06-D3(BJ), 0.43 eV (19%) in rev-vdW-DF2, 0.49 eV (21%) in RPBE. Of 8 differences over 0.3 eV between those cases, r²SCAN+rVV10 had the right sign in 8, and was off by 0.63 eV (39%) on average. Most of the references rest on desorption peaks with an assumed prefactor, and are uncertain by about 15%. The largest misses, on diamond, are each for one mechanism. RPBE has no dispersion term, so can put a state that dispersion binds, as it does a large adsorbed molecule, far too high. The methods' agreement is therefore also counted without it. A value “on a cluster” is a hybrid's on the slab, corrected to the named method on a cluster that is cut from it, and so isn't independent of that hybrid's."], "members": [{"member": "Cl* + H* → HCl(g), with both atoms from the first of two neighbouring top atoms that aren't dimerised (SiH–Cl and SiH–H)", "r²SCAN+rVV10": 2.75, "CCSD(T) on a cluster": 3.0, "HSE06-D3(BJ)": 2.74, "rev-vdW-DF2": 2.49, "RPBE": 2.39, "ωB97M-V": 2.99}, {"member": "H* + H* → H₂(g), with both atoms from the first of two neighbouring top atoms that aren't dimerised (SiH–H and SiH–H)", "note": "Its own record lists a doubt. Its saddle is very loose, or another motion's.", "r²SCAN+rVV10": 1.98, "CCSD(T) on a cluster": 2.14, "HSE06-D3(BJ)": 2.0, "rev-vdW-DF2": 1.87, "RPBE": 1.9, "ωB97M-V": 2.07}], "agreement": {"margin": 0.03, "all methods but CCSD(T) on a cluster and RPBE": {"on_each_member's_sign": {"agree": 2, "disagree": 0}, "on_each_pair's_order": {"agree": 1, "disagree": 0}}, "all methods": {"on_each_member's_sign": {"agree": 2, "disagree": 0}, "on_each_pair's_order": {"agree": 1, "disagree": 0}}, "HSE06-D3(BJ) against r²SCAN+rVV10": {"on_each_member's_sign": {"agree": 2, "disagree": 0}, "on_each_pair's_order": {"agree": 1, "disagree": 0}, "mean_difference": 0.005, "mean_absolute_difference_as_percent_of_the_mean_size": 0.6, "mean_absolute_difference_in_changes_between_members_as_percent_of_their_mean_size": 3.9}, "rev-vdW-DF2 against r²SCAN+rVV10": {"on_each_member's_sign": {"agree": 2, "disagree": 0}, "on_each_pair's_order": {"agree": 1, "disagree": 0}, "mean_difference": -0.185, "mean_absolute_difference_as_percent_of_the_mean_size": 7.8, "mean_absolute_difference_in_changes_between_members_as_percent_of_their_mean_size": 19.5}, "ωB97M-V against r²SCAN+rVV10": {"on_each_member's_sign": {"agree": 2, "disagree": 0}, "on_each_pair's_order": {"agree": 1, "disagree": 0}, "mean_difference": 0.165, "mean_absolute_difference_as_percent_of_the_mean_size": 7.0, "mean_absolute_difference_in_changes_between_members_as_percent_of_their_mean_size": 19.5}, "CCSD(T) on a cluster against r²SCAN+rVV10": {"on_each_member's_sign": {"agree": 2, "disagree": 0}, "on_each_pair's_order": {"agree": 1, "disagree": 0}, "mean_difference": 0.205, "mean_absolute_difference_as_percent_of_the_mean_size": 8.7, "mean_absolute_difference_in_changes_between_members_as_percent_of_their_mean_size": 11.7}, "RPBE against r²SCAN+rVV10": {"on_each_member's_sign": {"agree": 2, "disagree": 0}, "on_each_pair's_order": {"agree": 1, "disagree": 0}, "mean_difference": -0.22, "mean_absolute_difference_as_percent_of_the_mean_size": 9.3, "mean_absolute_difference_in_changes_between_members_as_percent_of_their_mean_size": 36.4}}}, {"quantity": "the largest rise on the whole way from the reactants to the products, any desorption included, in eV", "methods_and_checks": ["Plane-wave PAW DFT on slabs in the DFT code, with no zero-point terms. A learned potential proposed the structures, r²SCAN+rVV10 converged them, and any other method is a single point on those. This sort of step missed our check against measurements. Against 6 measured barriers to the desorption of H₂ from Si, Ge and diamond, and of HCl and HBr from Ge, with zero-point terms added and the lowest of our mechanisms for each, r²SCAN+rVV10 was off by 0.33 eV on average (15% of their mean size), and too high in 4. On the same structures the error was 0.34 eV (15%) in HSE06-D3(BJ), 0.43 eV (19%) in rev-vdW-DF2, 0.49 eV (21%) in RPBE. Of 8 differences over 0.3 eV between those cases, r²SCAN+rVV10 had the right sign in 8, and was off by 0.63 eV (39%) on average. Most of the references rest on desorption peaks with an assumed prefactor, and are uncertain by about 15%. The largest misses, on diamond, are each for one mechanism. RPBE has no dispersion term, so can put a state that dispersion binds, as it does a large adsorbed molecule, far too high. The methods' agreement is therefore also counted without it. A value “on a cluster” is a hybrid's on the slab, corrected to the named method on a cluster that is cut from it, and so isn't independent of that hybrid's."], "members": [{"member": "Cl* + H* → HCl(g), with both atoms from the first of two neighbouring top atoms that aren't dimerised (SiH–Cl and SiH–H)", "r²SCAN+rVV10": 2.75, "CCSD(T) on a cluster": 3.0, "HSE06-D3(BJ)": 2.74, "rev-vdW-DF2": 2.49, "RPBE": 2.39, "ωB97M-V": 2.99}, {"member": "H* + H* → H₂(g), with both atoms from the first of two neighbouring top atoms that aren't dimerised (SiH–H and SiH–H)", "note": "Its own record lists a doubt. Its saddle is very loose, or another motion's.", "r²SCAN+rVV10": 1.98, "CCSD(T) on a cluster": 2.14, "HSE06-D3(BJ)": 2.0, "rev-vdW-DF2": 1.87, "RPBE": 1.9, "ωB97M-V": 2.07}], "agreement": {"margin": 0.03, "all methods but CCSD(T) on a cluster and RPBE": {"on_each_member's_sign": {"agree": 2, "disagree": 0}, "on_each_pair's_order": {"agree": 1, "disagree": 0}}, "all methods": {"on_each_member's_sign": {"agree": 2, "disagree": 0}, "on_each_pair's_order": {"agree": 1, "disagree": 0}}, "HSE06-D3(BJ) against r²SCAN+rVV10": {"on_each_member's_sign": {"agree": 2, "disagree": 0}, "on_each_pair's_order": {"agree": 1, "disagree": 0}, "mean_difference": 0.005, "mean_absolute_difference_as_percent_of_the_mean_size": 0.6, "mean_absolute_difference_in_changes_between_members_as_percent_of_their_mean_size": 3.9}, "rev-vdW-DF2 against r²SCAN+rVV10": {"on_each_member's_sign": {"agree": 2, "disagree": 0}, "on_each_pair's_order": {"agree": 1, "disagree": 0}, "mean_difference": -0.185, "mean_absolute_difference_as_percent_of_the_mean_size": 7.8, "mean_absolute_difference_in_changes_between_members_as_percent_of_their_mean_size": 19.5}, "ωB97M-V against r²SCAN+rVV10": {"on_each_member's_sign": {"agree": 2, "disagree": 0}, "on_each_pair's_order": {"agree": 1, "disagree": 0}, "mean_difference": 0.165, "mean_absolute_difference_as_percent_of_the_mean_size": 7.0, "mean_absolute_difference_in_changes_between_members_as_percent_of_their_mean_size": 19.5}, "CCSD(T) on a cluster against r²SCAN+rVV10": {"on_each_member's_sign": {"agree": 2, "disagree": 0}, "on_each_pair's_order": {"agree": 1, "disagree": 0}, "mean_difference": 0.205, "mean_absolute_difference_as_percent_of_the_mean_size": 8.7, "mean_absolute_difference_in_changes_between_members_as_percent_of_their_mean_size": 11.7}, "RPBE against r²SCAN+rVV10": {"on_each_member's_sign": {"agree": 2, "disagree": 0}, "on_each_pair's_order": {"agree": 1, "disagree": 0}, "mean_difference": -0.22, "mean_absolute_difference_as_percent_of_the_mean_size": 9.3, "mean_absolute_difference_in_changes_between_members_as_percent_of_their_mean_size": 36.4}}}, {"quantity": "the reaction energy, in eV", "methods_and_checks": ["Plane-wave PAW DFT on slabs in the DFT code, with no zero-point terms. A learned potential proposed the structures, r²SCAN+rVV10 converged them, and any other method is a single point on those. This sort of step missed our check against measurements. Against 6 measured barriers to the desorption of H₂ from Si, Ge and diamond, and of HCl and HBr from Ge, with zero-point terms added and the lowest of our mechanisms for each, r²SCAN+rVV10 was off by 0.33 eV on average (15% of their mean size), and too high in 4. On the same structures the error was 0.34 eV (15%) in HSE06-D3(BJ), 0.43 eV (19%) in rev-vdW-DF2, 0.49 eV (21%) in RPBE. Of 8 differences over 0.3 eV between those cases, r²SCAN+rVV10 had the right sign in 8, and was off by 0.63 eV (39%) on average. Most of the references rest on desorption peaks with an assumed prefactor, and are uncertain by about 15%. The largest misses, on diamond, are each for one mechanism. RPBE has no dispersion term, so can put a state that dispersion binds, as it does a large adsorbed molecule, far too high. The methods' agreement is therefore also counted without it. A value “on a cluster” is a hybrid's on the slab, corrected to the named method on a cluster that is cut from it, and so isn't independent of that hybrid's."], "members": [{"member": "Cl* + H* → HCl(g), with both atoms from the first of two neighbouring top atoms that aren't dimerised (SiH–Cl and SiH–H)", "r²SCAN+rVV10": 2.57, "CCSD(T) on a cluster": 2.66, "HSE06-D3(BJ)": 2.54, "rev-vdW-DF2": 2.33, "RPBE": 1.97, "ωB97M-V": 2.67}, {"member": "H* + H* → H₂(g), with both atoms from the first of two neighbouring top atoms that aren't dimerised (SiH–H and SiH–H)", "note": "Its own record lists a doubt.", "r²SCAN+rVV10": 1.83, "CCSD(T) on a cluster": 1.98, "HSE06-D3(BJ)": 1.83, "rev-vdW-DF2": 1.59, "RPBE": 1.44, "ωB97M-V": 1.97}], "agreement": {"margin": 0.03, "all methods but CCSD(T) on a cluster and RPBE": {"on_each_member's_sign": {"agree": 2, "disagree": 0}, "on_each_pair's_order": {"agree": 1, "disagree": 0}}, "all methods": {"on_each_member's_sign": {"agree": 2, "disagree": 0}, "on_each_pair's_order": {"agree": 1, "disagree": 0}}, "HSE06-D3(BJ) against r²SCAN+rVV10": {"on_each_member's_sign": {"agree": 2, "disagree": 0}, "on_each_pair's_order": {"agree": 1, "disagree": 0}, "mean_difference": -0.015, "mean_absolute_difference_as_percent_of_the_mean_size": 0.7, "mean_absolute_difference_in_changes_between_members_as_percent_of_their_mean_size": 4.1}, "rev-vdW-DF2 against r²SCAN+rVV10": {"on_each_member's_sign": {"agree": 2, "disagree": 0}, "on_each_pair's_order": {"agree": 1, "disagree": 0}, "mean_difference": -0.24, "mean_absolute_difference_as_percent_of_the_mean_size": 10.9, "mean_absolute_difference_in_changes_between_members_as_percent_of_their_mean_size": 0.0}, "ωB97M-V against r²SCAN+rVV10": {"on_each_member's_sign": {"agree": 2, "disagree": 0}, "on_each_pair's_order": {"agree": 1, "disagree": 0}, "mean_difference": 0.12, "mean_absolute_difference_as_percent_of_the_mean_size": 5.5, "mean_absolute_difference_in_changes_between_members_as_percent_of_their_mean_size": 5.4}, "CCSD(T) on a cluster against r²SCAN+rVV10": {"on_each_member's_sign": {"agree": 2, "disagree": 0}, "on_each_pair's_order": {"agree": 1, "disagree": 0}, "mean_difference": 0.12, "mean_absolute_difference_as_percent_of_the_mean_size": 5.5, "mean_absolute_difference_in_changes_between_members_as_percent_of_their_mean_size": 8.1}, "RPBE against r²SCAN+rVV10": {"on_each_member's_sign": {"agree": 2, "disagree": 0}, "on_each_pair's_order": {"agree": 1, "disagree": 0}, "mean_difference": -0.495, "mean_absolute_difference_as_percent_of_the_mean_size": 22.5, "mean_absolute_difference_in_changes_between_members_as_percent_of_their_mean_size": 28.4}}}]}